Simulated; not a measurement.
{"formula": "LiCaGaP2", "space_group": "C2/m", "property": "Bader charges", "method": {"name": "r²SCAN, with Bader's analysis of the density", "program": "our DFT code", "known_error": "In our tests on over 100 crystals, our DFT code's and VASP's mean charges of an element differed by 0.01 e in the median, and by about 0.3 e at most, in perchlorates, where our DFT code's match a calculation with all the electrons."}, "notes": ["Sites are numbered by element in the order of the structure's list, and are given only where an element's atoms differ by 0.05 e or more.", "A Bader charge is not an oxidation state: in a salt it's usually smaller, and in an alloy it also counts how the atoms share the space.", "Our own script averages the atoms' charges, and gives any maximum of the density on a bond between two like atoms of a non-metal or metalloid to those atoms.", "The remaining notes are on the crystal's structure and ground state.", "The gap in r²SCAN is typically 20 to 30% too narrow, by our tests."], "structure": {"cell": {"a": 13.402, "b": 3.956, "c": 9.644, "beta": 127.67}, "sites": [["Li", "4i", 0.149, 0, 0.4209], ["Ca", "4i", 0.294, 0, 0.8598], ["Ga", "4i", 0.4602, 0, 0.313], ["P", "4i", 0.0722, 0, 0.8569], ["P", "4i", 0.3325, 0, 0.4104]], "relaxed_in": "r²SCAN", "starting_structure": "a calculated one from the Alexandria database"}, "values": {"mean_charges_e": {"Li": 0.86, "Ca": 1.46, "Ga": 0.8, "P": -1.56}, "charges_of_unlike_sites_e": {"P1": -1.52, "P2": -1.61}, "mean_basin_volumes_Å3": {"Li": 3.4, "Ca": 14.9, "Ga": 15.0, "P": 33.9}}, "ground_state": {"method": "r²SCAN", "program": "our DFT code", "energy_above_hull_meV_per_atom": 39, "magnetic_order": "none"}, "run_times": {"this_property": ["Our DFT code, r²SCAN single point with Bader charges (10 atoms, 200 k-points): 36 s on 4 vCPUs (Intel Xeon)."]}}